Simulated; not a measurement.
{"formula": "Ag2ZnSiTe4", "space_group": "I-4", "property": "point defect", "of": {"defect": "N on Te's site"}, "method": {"name": "DD-RSH-CAM supercell at one k-point, with the atoms held where r²SCAN+rVV10 left them after a search in PBEsol, and corrected for its size", "program": "VASP 6.6.1, with our DFT code for the band gap and the permittivities, and pydefect 0.10.1 for the correction", "known_error": "Four deep acceptors' levels were 0.4 to 1.2 eV deeper than measured."}, "notes": ["Charges from +1 to −1 were calculated, in a supercell of 48 atoms whose images lie 11.6 Å apart. There, at one mean-value k-point, away from Γ, VASP relaxed seven defect structures with PBEsol, and then, with r²SCAN+rVV10, the best at each charge that the defect held. A relaxation stops, often at its first step in the second functional, once it is predicted to gain under 4 meV more in the first or 8 meV in the second, and that gain is counted. One that runs out of steps may have up to 50 meV left. The size correction (after Kumagai and Oba) uses a static permittivity of 11.1 to 11.2 by axis.", "Only the nearest neighbours are listed, so longer bonds may be left out.", "A shallow level's depth isn't the hybrid's own, since the model takes its mass and permittivity from the study in r²SCAN.", "The remaining notes are on the crystal's structure and ground state.", "r²SCAN+rVV10 puts Cu's and Ag's filled d levels too high, so such a compound's gap is typically 0.6 to 1.1 eV too narrow, and can close.", "With spin–orbit coupling a gap in r²SCAN+rVV10 is usually too narrow, so it needn't be nearer the real one than the gap without."], "caution": "Some of these results are doubtful; see the notes after them.", "structure": {"cell": {"a": 6.303, "c": 11.82}, "sites": [["Ag", "2a", 0, 0, 0], ["Ag", "2c", 0, 0.5, 0.25], ["Zn", "2b", 0, 0, 0.5], ["Si", "2d", 0, 0.5, 0.75], ["Te", "8g", 0.2242, 0.2593, 0.627]], "relaxed_in": "r²SCAN+rVV10", "starting_structure": "a calculated one, made by putting other elements into a structure from the Materials Project or the Crystallography Open Database and relaxing it with the learned potential PET-OMat"}, "values": {"host_band_gap_eV": 1.81, "stable_charges": [0, -1], "transition_levels": [{"charges": "0/-1", "above_valence_band_eV": 0.04, "below_conduction_band_eV": 1.77, "kind": "shallow acceptor"}]}, "ground_state": {"method": "r²SCAN+rVV10", "program": "our DFT code", "energy_above_hull_meV_per_atom": 0, "magnetic_order": "none"}, "notes_on_the_results": {"notes": ["VASP then ran DD-RSH-CAM on two of the defect's structures and on the perfect cell, with the atoms held. Those are the states that were stable in r²SCAN or might become so, and the hybrid hasn't tested any other charge. The valence-band top is the perfect cell's highest level, moved by r²SCAN's step from its k-point to the true top, and the gap of 1.8 eV is DD-RSH-CAM's by our DFT code. These values leave out spin–orbit coupling, which narrows the ground state's gap by 0.18 eV. DD-RSH-CAM's share of exact exchange falls from 100% at short range to 11% at long range, which is the inverse of the crystal's electronic permittivity, and is half way between at 0.4 Å.", "As the Fermi level rises through the gap, the defect's charge goes from 0 to −1. (0/−1) is shallow: no deeper state of its hole was found, and a hydrogen-like model with a calculated band mass of 0.4 free-electron masses binds it by roughly 0.044 eV. No positive state was found to be stable in the gap.", "Counting from the valence-band top, the study from r²SCAN+rVV10's energies, in HSE06's gap of 1.6 eV, has (0/−1) shallow, about 0.044 eV from the valence-band top by a hydrogen-like model.", "At a charge of −1, it has 1 Si at 1.68 Å, 1 Zn at 1.95 Å and 2 Ag at 2.25 to 2.29 Å, where Te had 1 Si at 2.53 Å, 1 Zn at 2.63 Å and 2 Ag at 2.75 to 2.79 Å, and lies 0.5 Å off the site, and 2 Ag atoms have moved 0.8 to 0.9 Å towards the defect's site.", "In DD-RSH-CAM some of the charge is in a band at a charge of 0, so that state is left out.", "At a charge of −1, DD-RSH-CAM leaves a force of 0.7 eV/Å, net of any in the perfect cell, on an atom, so that state might gain up to some tenths of an eV by relaxing.", "These further numbers aren't settled. A state at a charge of 0 isn't counted, since some of the charge is in a band. If it is counted, then by DD-RSH-CAM's own states, at 0 and −1, (0/−1) lies 0.00 eV above the valence-band top. The energy of so spread a hole depends on the cell. At its one k-point, the perfect crystal's highest filled level lies 0.28 eV below the valence-band top, and the hole gains up to 0.18 eV by exchange with itself."]}, "run_times": {"this_property": ["Our DFT code, r²SCAN DFPT permittivity and Born charges with their ground state (8 atoms, 5×5×5 k-mesh, 6×6×6 k-mesh for the field's response in a reduced basis): 3.4 min on 16 vCPUs (Intel Xeon).", "Our DFT code, RPA@r²SCAN dielectric matrix at one q-point with its ground state (8 atoms, 4 k-points, 980 empty bands, 150 eV screening cutoff): 14 s on 16 vCPUs (AMD EPYC).", "Our DFT code, DD-RSH-CAM single point (8 atoms, 75 k-points): 52 s on 16 vCPUs (AMD EPYC).", "Our DFT code, DD-RSH-CAM's screened stand-in single point with band energies (8 atoms, 75 k-points, bands at 4 k-points): 72 s on 16 vCPUs (AMD EPYC).", "Our DFT code, r²SCAN single point, 2 runs (8 atoms): 7 s (36 k-points) and 16 s (200 k-points) on 4 vCPUs (Intel Xeon).", "Our DFT code, r²SCAN single point with band energies, 3 runs (8 atoms): from 10 s (75 k-points, bands at 4 k-points) to 23 s (36 k-points, bands at 62 k-points) on 4 vCPUs (Intel Xeon), summing to 44 s.", "Our DFT code, HSE06 single point with band energies (8 atoms, 75 k-points, bands at 4 k-points): 75 s on 16 vCPUs (Intel Xeon).", "Our DFT code, r²SCAN DFPT Γ-point phonons, permittivity and Born charges with their ground state (8 atoms, 5×5×5 k-mesh, 6×6×6 k-mesh for the field's response in a reduced basis): 12 min on 16 vCPUs (Intel Xeon).", "pydefect, finite-size charge corrections, 7 runs: 2 s each on 4 vCPUs (Intel Xeon), summing to 14 s.", "Its runs, timed or not, include those on the perfect crystal, and the semilocal search for the defect's structures."]}}